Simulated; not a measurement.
{"formula": "TaVPd6", "space_group": "P4/mmm", "property": "plasma frequency and Fermi velocity", "method": {"name": "r²SCAN", "program": "The DFT code and BoltzTraP2 26.3.1", "known_error": "In our tests on 28 metals, its plasma frequencies missed the measured ones by 13% in the median and were mostly too high, most of all in the magnets Fe and FeSn, at 1.7 and 2.6 times the measured."}, "notes": ["BoltzTraP2 interpolated the bands from 368 irreducible k-points. The sums over the Fermi surface are at 300 K, without spin–orbit coupling, averaged over magnetic domains. The plasma frequency is Drude's, unscreened. All electrons are taken to have one mean free path λ, which isn't calculated. Correlations that make electrons heavier are left out.", "These are the figures of the magnetic order that is given, and can change much with that order.", "The remaining notes are on the crystal's structure and ground state.", "r²SCAN can give a metal moments that are too large, or that the real one lacks, and can choose the wrong order."], "values": {"plasma_frequency_eV": 2.49, "rms_fermi_velocity_1e5_m_per_s": 3.28, "resistivity_times_mean_free_path_1e-16_ohm_m2": 28.9, "lowest_plasma_frequency_eV": 2.11, "highest_plasma_frequency_eV": 3.12, "resistivity_times_mean_free_path_along_best_axis_1e-16_ohm_m2": 17.7, "resistivity_times_mean_free_path_along_worst_axis_1e-16_ohm_m2": 42.4}, "structure": {"cell": {"a": 5.571, "c": 3.88}, "sites": [["Ta", "1a", 0, 0, 0], ["V", "1c", 0.5, 0.5, 0], ["Pd", "2f", 0, 0.5, 0], ["Pd", "4k", 0.2468, 0.2468, 0.5]], "relaxed_in": "r²SCAN", "starting_structure": "a calculated one from the Alexandria database"}, "ground_state": {"method": "r²SCAN", "program": "dft", "energy_above_hull_meV_per_atom": 4, "magnetic_order": "antiferromagnetic"}, "notes_on_the_results": {"notes": ["The plasma frequency is 2.11 eV in the ab plane and 3.12 along c, with a root mean square of 2.49. On their own k-mesh, these sums have 0.33 states per eV and atom at the Fermi level.", "The resistivity times λ is 42.4 × 10⁻¹⁶ Ω m² in the ab plane and 17.7 along c, with a harmonic mean of 28.9."]}, "run_times": {"this_property": ["r²SCAN single point with band energies, 6 runs (16 atoms, 512 k-points, spin-polarised): from 45 s (bands at 58 k-points) to 1.8 min (bands at 320 k-points) on 16 vCPUs (AMD EPYC), summing to 7.0 min.", "BoltzTraP2, band interpolation and Boltzmann transport, 3 runs (16 atoms, 16 bands): from 5 s (58 irreducible k-points) to 6 s (368 irreducible k-points) on 4 vCPUs (AMD EPYC), summing to 17 s.", "Together these used 1.9 vCPU-hours."]}}